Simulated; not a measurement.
{"formula": "SrIrSi3", "space_group": "I4mm", "property": "electric field gradients and quadrupole couplings", "method": {"name": "r²SCAN", "program": "dft", "known_error": "These runs use's own PAW data, which differ from the ground state's."}, "notes": ["The gradients are for atoms at rest. Vzz is the tensor's principal value of largest size. A coupling is the size of eQVzz/h, for the isotope's tabulated quadrupole moment Q (Stone, IAEA, INDC(NDS)-0833, 2021). A site's number counts its element's sites in the structure's order.", "Spin–orbit coupling is left out, which can move the gradients at and beside Ir. In our tests it moved some heavy elements' by next to nothing, and Bi's in Bi₂Se₃ by over half."], "caution": "Some of these results are doubtful; see the notes after them.", "values": {"sites": {"Sr": {"Vzz_1e21_V_per_m2": 2.1, "asymmetry": 0.0, "isotope": "87Sr", "quadrupole_coupling_size_MHz": 15.5, "highest_NQR_line_MHz": 2.58}, "Ir": {"Vzz_1e21_V_per_m2": -5.41, "asymmetry": 0.0, "Vzz_axis": "along c (towards a neighbouring Si)", "isotope": "191Ir", "quadrupole_coupling_size_MHz": 107, "highest_NQR_line_MHz": 53.4}, "Si1": {"Vzz_1e21_V_per_m2": -3.67, "asymmetry": 0.0}, "Si2": {"Vzz_1e21_V_per_m2": 6.34, "asymmetry": 0.12}}}, "structure": {"cell": {"a": 4.285, "c": 9.929}, "sites": [["Sr", "2a", 0, 0, 0], ["Ir", "2a", 0, 0, 0.3511], ["Si", "2a", 0, 0, 0.5924], ["Si", "4b", 0, 0.5, 0.2435]], "relaxed_in": "r²SCAN", "starting_structure": "a calculated one, made by putting other elements into a structure from the Materials Project or the Crystallography Open Database and relaxing it with the learned potential PET-OMat"}, "ground_state": {"method": "r²SCAN", "program": "dft", "energy_above_hull_meV_per_atom": 0, "magnetic_order": "none"}, "notes_on_the_results": {"notes": ["By Löwdin's projections in the DFT code, Ir's d orbitals hold 8.13 electrons, and dxy + dx²−y² − (dxz + dyz)/2 − dz² is −0.04, with z along the axis of Vzz. These counts move charge from anions to cations, so they compare only between sites with like neighbours, and to about 0.03 electron. A positive imbalance makes Vzz more positive, but uneven p orbitals, which aren't counted, often outweigh it.", "The gradient at Ir is less sure than the known error says.", "At Sr, Si1 and Si2, a coarser mesh of k-points may change the gradient by up to a quarter, or by 0.04 × 10²¹ V/m² where it is small."]}, "run_times": {"this_property": ["r²SCAN single point with electric field gradients (5 atoms, 4,500 k-points): 65 s on 4 vCPUs (Intel Xeon).", "r²SCAN single point with electric field gradients on a coarser k-mesh as a check (5 atoms, 2,025 k-points): 26 s on 4 vCPUs (Intel Xeon).", "r²SCAN single point (5 atoms, 972 k-points): 12 s on 4 vCPUs (AMD EPYC).", "Together these used 6.9 vCPU-minutes."]}}